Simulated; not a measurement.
{"formula": "YPtSn3", "space_group": "I4mm", "property": "Bader charges", "method": {"name": "r²SCAN, with Bader's analysis of the density", "program": "our DFT code", "known_error": "In our tests on over 100 crystals, our DFT code's and VASP's mean charges of an element differed by 0.01 e in the median, and by about 0.3 e at most, in perchlorates, where our DFT code's match a calculation with all the electrons."}, "notes": ["Sites are numbered by element in the order of the structure's list, and are given only where an element's atoms differ by 0.05 e or more.", "A Bader charge is not an oxidation state: in a salt it's usually smaller, and in an alloy it also counts how the atoms share the space.", "Our own script averages the atoms' charges, and gives any maximum of the density on a bond between two like atoms of a non-metal or metalloid to those atoms.", "Electrons between the atoms, as in an electride, count as an atom's unless the density has a maximum there.", "The values leave out spin–orbit coupling.", "The remaining notes are on the crystal's structure and ground state.", "r²SCAN puts grey tin, the reference for Sn, about 0.1 eV per atom too far below white tin, the metal (against the real difference in Mehl et al., arXiv:2010.07168). So a metal's formation energy can be about 0.1 eV too high for each Sn atom, as our fit to measured intermetallics also finds, with a wide scatter. That changes its energy above the hull only where elemental Sn is a competing phase."], "caution": "The crystal's structure or ground state is in some doubt; see the notes after the results.", "values": {"mean_charges_e": {"Y": 1.68, "Pt": -1.43, "Sn": -0.08}, "charges_of_unlike_sites_e": {"Sn1": -0.45, "Sn2": 0.1}, "mean_basin_volumes_Å3": {"Y": 19.9, "Pt": 27.5, "Sn": 26.5}}, "structure": {"cell": {"a": 4.868, "c": 10.713}, "sites": [["Y", "2a", 0, 0, 0], ["Pt", "2a", 0, 0, 0.3096], ["Sn", "2a", 0, 0, 0.5496], ["Sn", "4b", 0, 0.5, 0.2174]], "relaxed_in": "r²SCAN", "starting_structure": "a guess, made by putting other elements into a known structure and scaling its cell"}, "ground_state": {"method": "r²SCAN", "program": "our DFT code", "energy_above_hull_meV_per_atom": 268, "magnetic_order": "none"}, "notes_on_the_results": {"notes": ["The remaining notes are on the crystal's structure and ground state.", "The crystal's relaxation moved far from the starting structure."]}, "run_times": {"this_property": ["Our DFT code, r²SCAN single point with Bader charges (5 atoms, 800 k-points): 20 s on 4 vCPUs (AMD EPYC)."]}}